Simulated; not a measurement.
{"material": "amorphous Ba₀.₇Mg₀.₃O₁ on 4H-SiC", "family": "amorphous insulators on GaN and silicon carbide", "design": {"channel": "4H-SiC", "host": "Ba", "guest": "Mg", "share": 0.3, "nitrogen": 0}, "what": "one periodic stack of amorphous Ba₀.₇Mg₀.₃O₁ and 4H-SiC(0001), with two interfaces", "formula": "Ba32Mg14C120H24O58Si120", "method": "Quenched from the melt with the learned potential PET-MAD, and partly relaxed in r²SCAN with the channel's inner planes held. The barriers use this stack's line-up, HSE06 edges for the channel, and dielectric-dependent PBE0 edges for the vibrating glass. The channel is two mirrored halves, whose backs are capped with hydrogen and face each other across a gap.", "check_against_measurements": {"summary": "Barriers for holes were compared with 18 photoemission values from three groups, mostly of simple oxides on GaN. A change of insulator within one group's values was 0.63 eV off, against 1.03 eV for predicting no change, but among the metal oxides alone it was hardly better than predicting no change. Barriers for electrons failed the same check (1.6 eV off, no better than no change), and oxynitrides, the interface's own dipole and the other properties are unchecked.", "properties": {"barrier for holes": {"bar": "missed, with an error in a change of 0.63 eV, where 0.5 was allowed and predicting no change gives 1.03", "least_change_taken_as_resolved": "0.65 eV"}}, "failed": {"barrier for electrons": "an error in a change of 1.63 eV, against a bar of 0.50 and 1.60 for predicting no change"}}, "known_limit": "Against 12 measured cases on GaN and SiC, ten of this method's conduction edges were within about 0.8 eV, as often high as low. MgO's was about 3 eV too low, and that of an oxide of Al and Ti 1.5 eV too high. So a change in the barrier for electrons between insulators was no better than predicting none.", "caveats": ["By our own rule, a cell is partly crystallised if its cations' strongest Bragg peak is over half a perfect crystal's. Glassy ones have 0.15 to 0.4 of it, and some lie between.", "The hybrid's gaps of these glasses can miss those of real films by about 2 eV either way. Silica's is 9.9 eV against a measured 8.9 (Afanas'ev and Stesmans, 2000), and MgO's barriers on GaN are 2.3 eV for holes and 0.1 for electrons, against a measured 1.2 and 2.8 (Supardan and colleagues, 2019)."], "quench_ps": 13.8, "partly_crystallised": false, "strongest_bragg_peak_of_the_cations": 0.233, "barriers_ev": {"electrons": 0.825, "holes": 0.228}, "r2scan_gap_at_one_k_point_ev": 0.778, "largest_force_left_ev_angstrom": 0.071, "structure_from_learned_potential": {"lattice_angstrom": [[9.228, 5.328, 0.0], [-9.228, 5.328, 0.0], [0.0, 0.0, 50.468]], "sites_fractional": [["Si", 0.0029, 0.5006, 0.5352], ["Si", 0.1556, 0.8203, 0.5446], ["Si", 0.0011, 0.0031, 0.545], ["Si", 0.1668, 0.333, 0.5441], ["Si", 0.3361, 0.6658, 0.5445], ["Si", 0.3349, 0.1692, 0.5447], ["Si", 0.5025, 0.502, 0.5439], ["Si", 0.6709, 0.8391, 0.5443], ["Si", 0.4958, 0.998, 0.546], ["Si", 0.6703, 0.3418, 0.5447], ["Si", 0.8342, 0.6702, 0.5326], ["Si", 0.8293, 0.1676, 0.5449], ["C", 0.1699, 0.6664, 0.5298], ["C", 0.3264, 0.9942, 0.5327], ["C", 0.167, 0.1673, 0.5313], ["C", 0.3337, 0.4992, 0.5313], ["C", 0.5011, 0.8342, 0.5317], ["C", 0.5025, 0.3356, 0.5311], ["C", 0.6667, 0.669, 0.5299], ["C", 0.8359, 0.0045, 0.5313], ["C", 0.664, 0.169, 0.5323], ["C", 0.8365, 0.5026, 0.5292], ["C", 0.0012, 0.8375, 0.5303], ["C", 0.9983, 0.3313, 0.5306], ["Si", 0.1689, 0.6678, 0.4923], ["Si", 0.3324, 0.9991, 0.4944], ["Si", 0.167, 0.1671, 0.4938], ["Si", 0.3334, 0.4993, 0.4937], ["Si", 0.5005, 0.8341, 0.494], ["Si", 0.4995, 0.3327, 0.4937], ["Si", 0.6653, 0.6672, 0.4922], ["Si", 0.8335, 0.0013, 0.4938], ["Si", 0.6649, 0.1659, 0.4943], ["Si", 0.8328, 0.499, 0.4912], ["Si", 0.0018, 0.8362, 0.4923], ["Si", 0.9998, 0.3319, 0.4925], ["C", 0.1667, 0.5, 0.4807], ["C", 0.3333, 0.8333, 0.4807], ["C", 0.1667, 1.0, 0.4807], ["C", 0.3333, 0.3333, 0.4807], ["C", 0.5, 0.6667, 0.4807], ["C", 0.5, 0.1667, 0.4807], ["C", 0.6667, 0.5, 0.4807], ["C", 0.8333, 0.8333, 0.4807], ["C", 0.6667, 1.0, 0.4807], ["C", 0.8333, 0.3333, 0.4807], ["C", 0.0, 0.6667, 0.4807], ["C", 0.0, 0.1667, 0.4807], ["Si", 0.1667, 0.5, 0.4432], ["Si", 0.3333, 0.8333, 0.4432], ["Si", 0.1667, 1.0, 0.4432], ["Si", 0.3333, 0.3333, 0.4432], ["Si", 0.5, 0.6667, 0.4432], ["Si", 0.5, 0.1667, 0.4432], ["Si", 0.6667, 0.5, 0.4432], ["Si", 0.8333, 0.8333, 0.4432], ["Si", 0.6667, 1.0, 0.4432], ["Si", 0.8333, 0.3333, 0.4432], ["Si", 0.0, 0.6667, 0.4432], ["Si", 0.0, 0.1667, 0.4432], ["C", 0.1667, 0.6667, 0.4307], ["C", 0.3333, 0.0, 0.4307], ["C", 0.1667, 0.1667, 0.4307], ["C", 0.3333, 0.5, 0.4307], ["C", 0.5, 0.8333, 0.4307], ["C", 0.5, 0.3333, 0.4307], ["C", 0.6667, 0.6667, 0.4307], ["C", 0.8333, 0.0, 0.4307], ["C", 0.6667, 0.1667, 0.4307], ["C", 0.8333, 0.5, 0.4307], ["C", 0.0, 0.8333, 0.4307], ["C", 0.0, 0.3333, 0.4307], ["Si", 0.1667, 0.6667, 0.3933], ["Si", 0.3333, 0.0, 0.3933], ["Si", 0.1667, 0.1667, 0.3933], ["Si", 0.3333, 0.5, 0.3933], ["Si", 0.5, 0.8333, 0.3933], ["Si", 0.5, 0.3333, 0.3933], ["Si", 0.6667, 0.6667, 0.3933], ["Si", 0.8333, 0.0, 0.3933], ["Si", 0.6667, 0.1667, 0.3933], ["Si", 0.8333, 0.5, 0.3933], ["Si", 0.0, 0.8333, 0.3933], ["Si", 0.0, 0.3333, 0.3933], ["C", 1.0, 0.5, 0.381], ["C", 0.1667, 0.8333, 0.381], ["C", 0.0, 0.0, 0.381], ["C", 0.1667, 0.3333, 0.381], ["C", 0.3333, 0.6667, 0.381], ["C", 0.3333, 0.1667, 0.381], ["C", 0.5, 0.5, 0.381], ["C", 0.6667, 0.8333, 0.381], ["C", 0.5, 1.0, 0.381], ["C", 0.6667, 0.3333, 0.381], ["C", 0.8333, 0.6667, 0.381], ["C", 0.8333, 0.1667, 0.381], ["Si", 1.0, 0.5, 0.3434], ["Si", 0.1667, 0.8333, 0.3434], ["Si", 0.0, 0.0, 0.3434], ["Si", 0.1667, 0.3333, 0.3434], ["Si", 0.3333, 0.6667, 0.3434], ["Si", 0.3333, 0.1667, 0.3434], ["Si", 0.5, 0.5, 0.3434], ["Si", 0.6667, 0.8333, 0.3434], ["Si", 0.5, 1.0, 0.3434], ["Si", 0.6667, 0.3333, 0.3434], ["Si", 0.8333, 0.6667, 0.3434], ["Si", 0.8333, 0.1667, 0.3434], ["C", 0.1667, 0.6667, 0.3309], ["C", 0.3333, 0.0, 0.3309], ["C", 0.1667, 0.1667, 0.3309], ["C", 0.3333, 0.5, 0.3309], ["C", 0.5, 0.8333, 0.3309], ["C", 0.5, 0.3333, 0.3309], ["C", 0.6667, 0.6667, 0.3309], ["C", 0.8333, 0.0, 0.3309], ["C", 0.6667, 0.1667, 0.3309], ["C", 0.8333, 0.5, 0.3309], ["C", 0.0, 0.8333, 0.3309], ["C", 0.0, 0.3333, 0.3309], ["H", 0.1667, 0.6667, 0.3097], ["H", 0.3333, 0.0, 0.3097], ["H", 0.1667, 0.1667, 0.3097], ["H", 0.3333, 0.5, 0.3097], ["H", 0.5, 0.8333, 0.3097], ["H", 0.5, 0.3333, 0.3097], ["H", 0.6667, 0.6667, 0.3097], ["H", 0.8333, 0.0, 0.3097], ["H", 0.6667, 0.1667, 0.3097], ["H", 0.8333, 0.5, 0.3097], ["H", 0.0, 0.8333, 0.3097], ["H", 0.0, 0.3333, 0.3097], ["Si", 0.0007, 0.5054, 0.0072], ["Si", 0.1631, 0.8334, 0.9978], ["Si", 0.0018, 0.0031, 0.9969], ["Si", 0.1708, 0.3384, 0.0073], ["Si", 0.3333, 0.6669, 0.9978], ["Si", 0.3372, 0.1674, 0.0076], ["Si", 0.4908, 0.4896, 0.9985], ["Si", 0.6665, 0.8361, 0.998], ["Si", 0.5042, 0.0044, 0.9985], ["Si", 0.668, 0.3367, 0.9998], ["Si", 0.8307, 0.6706, 0.9969], ["Si", 0.8334, 0.1712, 0.9978], ["C", 0.1691, 0.6704, 0.0123], ["C", 0.332, 0.9979, 0.012], ["C", 0.1684, 0.1689, 0.0123], ["C", 0.3349, 0.5039, 0.0133], ["C", 0.4983, 0.8341, 0.0114], ["C", 0.5013, 0.3336, 0.0139], ["C", 0.6608, 0.6626, 0.0107], ["C", 0.8365, 0.0048, 0.0109], ["C", 0.6692, 0.1703, 0.0122], ["C", 0.8339, 0.5045, 0.0125], ["C", 0.999, 0.8362, 0.0111], ["C", 0.0015, 0.336, 0.0125], ["Si", 0.1677, 0.6684, 0.0503], ["Si", 0.3333, 0.9989, 0.0502], ["Si", 0.1661, 0.1661, 0.0511], ["Si", 0.335, 0.5023, 0.0506], ["Si", 0.5003, 0.8336, 0.0489], ["Si", 0.5011, 0.334, 0.0509], ["Si", 0.6658, 0.6665, 0.0486], ["Si", 0.8329, 0.9997, 0.0487], ["Si", 0.667, 0.1662, 0.0494], ["Si", 0.8332, 0.5015, 0.0503], ["Si", 0.9987, 0.8336, 0.0487], ["Si", 0.9994, 0.333, 0.0511], ["C", 0.1667, 0.5, 0.0623], ["C", 0.3333, 0.8333, 0.0623], ["C", 0.1667, 1.0, 0.0623], ["C", 0.3333, 0.3333, 0.0623], ["C", 0.5, 0.6667, 0.0623], ["C", 0.5, 0.1667, 0.0623], ["C", 0.6667, 0.5, 0.0623], ["C", 0.8333, 0.8333, 0.0623], ["C", 0.6667, 1.0, 0.0623], ["C", 0.8333, 0.3333, 0.0623], ["C", 0.0, 0.6667, 0.0623], ["C", 0.0, 0.1667, 0.0623], ["Si", 0.1667, 0.5, 0.0998], ["Si", 0.3333, 0.8333, 0.0998], ["Si", 0.1667, 1.0, 0.0998], ["Si", 0.3333, 0.3333, 0.0998], ["Si", 0.5, 0.6667, 0.0998], ["Si", 0.5, 0.1667, 0.0998], ["Si", 0.6667, 0.5, 0.0998], ["Si", 0.8333, 0.8333, 0.0998], ["Si", 0.6667, 1.0, 0.0998], ["Si", 0.8333, 0.3333, 0.0998], ["Si", 0.0, 0.6667, 0.0998], ["Si", 0.0, 0.1667, 0.0998], ["C", 0.1667, 0.6667, 0.1123], ["C", 0.3333, 0.0, 0.1123], ["C", 0.1667, 0.1667, 0.1123], ["C", 0.3333, 0.5, 0.1123], ["C", 0.5, 0.8333, 0.1123], ["C", 0.5, 0.3333, 0.1123], ["C", 0.6667, 0.6667, 0.1123], ["C", 0.8333, 0.0, 0.1123], ["C", 0.6667, 0.1667, 0.1123], ["C", 0.8333, 0.5, 0.1123], ["C", 0.0, 0.8333, 0.1123], ["C", 0.0, 0.3333, 0.1123], ["Si", 0.1667, 0.6667, 0.1497], ["Si", 0.3333, 0.0, 0.1497], ["Si", 0.1667, 0.1667, 0.1497], ["Si", 0.3333, 0.5, 0.1497], ["Si", 0.5, 0.8333, 0.1497], ["Si", 0.5, 0.3333, 0.1497], ["Si", 0.6667, 0.6667, 0.1497], ["Si", 0.8333, 0.0, 0.1497], ["Si", 0.6667, 0.1667, 0.1497], ["Si", 0.8333, 0.5, 0.1497], ["Si", 0.0, 0.8333, 0.1497], ["Si", 0.0, 0.3333, 0.1497], ["C", 1.0, 0.5, 0.162], ["C", 0.1667, 0.8333, 0.162], ["C", 0.0, 0.0, 0.162], ["C", 0.1667, 0.3333, 0.162], ["C", 0.3333, 0.6667, 0.162], ["C", 0.3333, 0.1667, 0.162], ["C", 0.5, 0.5, 0.162], ["C", 0.6667, 0.8333, 0.162], ["C", 0.5, 1.0, 0.162], ["C", 0.6667, 0.3333, 0.162], ["C", 0.8333, 0.6667, 0.162], ["C", 0.8333, 0.1667, 0.162], ["Si", 1.0, 0.5, 0.1996], ["Si", 0.1667, 0.8333, 0.1996], ["Si", 0.0, 0.0, 0.1996], ["Si", 0.1667, 0.3333, 0.1996], ["Si", 0.3333, 0.6667, 0.1996], ["Si", 0.3333, 0.1667, 0.1996], ["Si", 0.5, 0.5, 0.1996], ["Si", 0.6667, 0.8333, 0.1996], ["Si", 0.5, 1.0, 0.1996], ["Si", 0.6667, 0.3333, 0.1996], ["Si", 0.8333, 0.6667, 0.1996], ["Si", 0.8333, 0.1667, 0.1996], ["C", 0.1667, 0.6667, 0.2121], ["C", 0.3333, 0.0, 0.2121], ["C", 0.1667, 0.1667, 0.2121], ["C", 0.3333, 0.5, 0.2121], ["C", 0.5, 0.8333, 0.2121], ["C", 0.5, 0.3333, 0.2121], ["C", 0.6667, 0.6667, 0.2121], ["C", 0.8333, 0.0, 0.2121], ["C", 0.6667, 0.1667, 0.2121], ["C", 0.8333, 0.5, 0.2121], ["C", 0.0, 0.8333, 0.2121], ["C", 0.0, 0.3333, 0.2121], ["H", 0.1667, 0.6667, 0.2333], ["H", 0.3333, 0.0, 0.2333], ["H", 0.1667, 0.1667, 0.2333], ["H", 0.3333, 0.5, 0.2333], ["H", 0.5, 0.8333, 0.2333], ["H", 0.5, 0.3333, 0.2333], ["H", 0.6667, 0.6667, 0.2333], ["H", 0.8333, 0.0, 0.2333], ["H", 0.6667, 0.1667, 0.2333], ["H", 0.8333, 0.5, 0.2333], ["H", 0.0, 0.8333, 0.2333], ["H", 0.0, 0.3333, 0.2333], ["O", 0.7639, 0.5617, 0.7752], ["Ba", 0.101, 0.099, 0.7385], ["Ba", 0.5463, 0.0654, 0.8711], ["O", 0.8796, 0.3087, 0.8012], ["Ba", 0.9133, 0.9467, 0.6599], ["Ba", 0.226, 0.4625, 0.8252], ["O", 0.0329, 0.0312, 0.9657], ["Ba", 0.4884, 0.1752, 0.7386], ["O", 0.5053, 0.0185, 0.9672], ["O", 0.2077, 0.4696, 0.8954], ["O", 0.3533, 0.0571, 0.8376], ["Ba", 0.1769, 0.3818, 0.6706], ["O", 0.7427, 0.9802, 0.7027], ["O", 0.1008, 0.682, 0.9034], ["O", 0.1864, 0.1331, 0.7868], ["O", 0.8392, 0.1797, 0.577], ["O", 0.0358, 0.5409, 0.7525], ["O", 0.8084, 0.9232, 0.7557], ["O", 0.7032, 0.1729, 0.7576], ["O", 0.708, 0.3895, 0.5752], ["Ba", 0.8149, 0.5501, 0.7296], ["Mg", 0.3728, 0.323, 0.7885], ["O", 0.4882, 0.2148, 0.7911], ["Mg", 0.8841, 0.3228, 0.8391], ["O", 0.2981, 0.5778, 0.6375], ["O", 0.1477, 0.3269, 0.5761], ["O", 0.3205, 0.6584, 0.5762], ["Mg", 0.2938, 0.041, 0.7997], ["O", 0.6891, 0.3079, 0.8455], ["Ba", 0.6506, 0.2205, 0.9334], ["O", 0.3825, 0.4762, 0.7664], ["Mg", 0.0402, 0.2796, 0.8847], ["Ba", 0.8822, 0.0476, 0.8037], ["O", 0.9325, 0.8163, 0.706], ["O", 0.8281, 0.672, 0.9654], ["O", 0.1064, 0.7688, 0.5752], ["O", 0.7056, 0.726, 0.6382], ["O", 0.3513, 0.916, 0.7146], ["Ba", 0.9759, 0.6425, 0.8041], ["Ba", 0.25, 0.9679, 0.6066], ["Ba", 0.1051, 0.5141, 0.604], ["O", 0.4335, 0.4116, 0.8243], ["O", 0.3199, 0.2938, 0.7071], ["Mg", 0.7657, 0.8244, 0.7209], ["O", 0.0066, 0.2275, 0.8469], ["Mg", 0.9851, 0.1521, 0.595], ["O", 0.1692, 0.8254, 0.9665], ["Mg", 0.3906, 0.8807, 0.8236], ["O", 0.6697, 0.8457, 0.9665], ["O", 0.6032, 0.994, 0.8168], ["Ba", 0.6439, 0.2005, 0.6101], ["Mg", 0.9079, 0.3371, 0.7642], ["O", 0.2549, 0.8444, 0.794], ["Ba", 0.0699, 0.4783, 0.9349], ["O", 0.0031, 0.9958, 0.5772], ["Mg", 0.7835, 0.0735, 0.738], ["Ba", 0.632, 0.6722, 0.786], ["O", 0.8748, 0.2875, 0.9027], ["Ba", 0.3631, 0.8473, 0.9297], ["Ba", 0.3617, 0.3767, 0.6095], ["O", 0.0262, 0.5257, 0.8481], ["Ba", 0.3131, 0.7394, 0.7538], ["Ba", 0.7885, 0.6881, 0.5956], ["Ba", 0.8367, 0.5247, 0.879], ["Ba", 0.606, 0.5074, 0.6725], ["O", 0.4409, 0.4408, 0.9684], ["O", 0.5256, 0.5263, 0.5752], ["Ba", 0.3788, 0.1146, 0.6734], ["O", 0.685, 0.8354, 0.5757], ["O", 0.4897, 0.9944, 0.5781], ["Ba", 0.515, 0.8013, 0.6135], ["O", 0.0093, 0.2079, 0.6321], ["O", 0.4034, 0.1064, 0.911], ["Mg", 0.507, 0.2776, 0.8298], ["O", 0.6651, 0.3637, 0.9693], ["O", 0.5238, 0.9999, 0.6485], ["O", 0.7641, 0.7002, 0.8999], ["O", 0.3163, 0.6424, 0.9665], ["Ba", 0.5783, 0.6425, 0.9351], ["O", 0.9936, 0.4613, 0.6879], ["Ba", 0.1121, 0.748, 0.6867], ["Ba", 0.2775, 0.2201, 0.9307], ["Mg", 0.0776, 0.4521, 0.722], ["Ba", 0.4823, 0.8019, 0.6861], ["Ba", 0.6292, 0.7617, 0.8629], ["O", 0.5946, 0.6353, 0.7164], ["Ba", 0.0978, 0.0259, 0.8562], ["O", 0.6408, 0.3177, 0.6999], ["O", 0.3418, 0.1815, 0.5765], ["O", 0.595, 0.8966, 0.9025], ["Mg", 0.1883, 0.6222, 0.8743], ["Mg", 0.6572, 0.1764, 0.7963], ["O", 0.3549, 0.7293, 0.8494], ["Ba", 0.0003, 0.8229, 0.9291], ["O", 0.8547, 0.2073, 0.9668], ["O", 0.2811, 0.5684, 0.7128], ["O", 0.5016, 0.3005, 0.6383], ["O", 0.1294, 0.9192, 0.6508], ["Ba", 0.831, 0.0317, 0.9285], ["O", 0.8608, 0.8351, 0.8312], ["Ba", 0.7758, 0.217, 0.679], ["O", 0.9775, 0.2528, 0.7359], ["O", 0.0647, 0.1185, 0.9007], ["Mg", 0.3964, 0.4836, 0.7273]]}, "structure_after_r2scan": {"lattice_angstrom": [[9.228, 5.328, 0.0], [-9.228, 5.328, 0.0], [0.0, 0.0, 50.468]], "sites_fractional": [["Si", 0.0024, 0.5004, 0.5349], ["Si", 0.1554, 0.8198, 0.5443], ["Si", 0.0007, 0.0013, 0.5445], ["Si", 0.1676, 0.3319, 0.5443], ["Si", 0.3355, 0.6645, 0.5445], ["Si", 0.3342, 0.1678, 0.5447], ["Si", 0.503, 0.501, 0.5438], ["Si", 0.6714, 0.8378, 0.5442], ["Si", 0.4965, 0.9968, 0.5458], ["Si", 0.6694, 0.3385, 0.5448], ["Si", 0.8341, 0.669, 0.5335], ["Si", 0.8298, 0.1659, 0.5448], ["C", 0.1698, 0.6656, 0.5297], ["C", 0.3272, 0.9939, 0.5326], ["C", 0.1669, 0.1665, 0.5311], ["C", 0.334, 0.4984, 0.5313], ["C", 0.5011, 0.8329, 0.5317], ["C", 0.5023, 0.3341, 0.5311], ["C", 0.6669, 0.6681, 0.5297], ["C", 0.8356, 0.0033, 0.531], ["C", 0.6644, 0.1675, 0.5322], ["C", 0.835, 0.501, 0.529], ["C", 0.0007, 0.8357, 0.5298], ["C", 0.999, 0.3317, 0.5309], ["Si", 0.1688, 0.6674, 0.4923], ["Si", 0.3323, 0.9988, 0.4946], ["Si", 0.167, 0.1671, 0.4939], ["Si", 0.3335, 0.4989, 0.4939], ["Si", 0.5006, 0.8338, 0.4942], ["Si", 0.4995, 0.3322, 0.4939], ["Si", 0.6656, 0.6673, 0.4923], ["Si", 0.8333, 0.001, 0.4939], ["Si", 0.6648, 0.1655, 0.4944], ["Si", 0.8325, 0.4988, 0.4912], ["Si", 0.0013, 0.8358, 0.4923], ["Si", 0.0001, 0.3322, 0.4927], ["C", 0.1667, 0.5, 0.4807], ["C", 0.3333, 0.8333, 0.4807], ["C", 0.1667, 1.0, 0.4807], ["C", 0.3333, 0.3333, 0.4807], ["C", 0.5, 0.6667, 0.4807], ["C", 0.5, 0.1667, 0.4807], ["C", 0.6667, 0.5, 0.4807], ["C", 0.8333, 0.8333, 0.4807], ["C", 0.6667, 1.0, 0.4807], ["C", 0.8333, 0.3333, 0.4807], ["C", 0.0, 0.6667, 0.4807], ["C", 0.0, 0.1667, 0.4807], ["Si", 0.1667, 0.5, 0.4432], ["Si", 0.3333, 0.8333, 0.4432], ["Si", 0.1667, 1.0, 0.4432], ["Si", 0.3333, 0.3333, 0.4432], ["Si", 0.5, 0.6667, 0.4432], ["Si", 0.5, 0.1667, 0.4432], ["Si", 0.6667, 0.5, 0.4432], ["Si", 0.8333, 0.8333, 0.4432], ["Si", 0.6667, 1.0, 0.4432], ["Si", 0.8333, 0.3333, 0.4432], ["Si", 0.0, 0.6667, 0.4432], ["Si", 0.0, 0.1667, 0.4432], ["C", 0.1667, 0.6667, 0.4307], ["C", 0.3333, 0.0, 0.4307], ["C", 0.1667, 0.1667, 0.4307], ["C", 0.3333, 0.5, 0.4307], ["C", 0.5, 0.8333, 0.4307], ["C", 0.5, 0.3333, 0.4307], ["C", 0.6667, 0.6667, 0.4307], ["C", 0.8333, 0.0, 0.4307], ["C", 0.6667, 0.1667, 0.4307], ["C", 0.8333, 0.5, 0.4307], ["C", 0.0, 0.8333, 0.4307], ["C", 0.0, 0.3333, 0.4307], ["Si", 0.1667, 0.6667, 0.3933], ["Si", 0.3333, 0.0, 0.3933], ["Si", 0.1667, 0.1667, 0.3933], ["Si", 0.3333, 0.5, 0.3933], ["Si", 0.5, 0.8333, 0.3933], ["Si", 0.5, 0.3333, 0.3933], ["Si", 0.6667, 0.6667, 0.3933], ["Si", 0.8333, 0.0, 0.3933], ["Si", 0.6667, 0.1667, 0.3933], ["Si", 0.8333, 0.5, 0.3933], ["Si", 0.0, 0.8333, 0.3933], ["Si", 0.0, 0.3333, 0.3933], ["C", 1.0, 0.5, 0.381], ["C", 0.1667, 0.8333, 0.381], ["C", 0.0, 0.0, 0.381], ["C", 0.1667, 0.3333, 0.381], ["C", 0.3333, 0.6667, 0.381], ["C", 0.3333, 0.1667, 0.381], ["C", 0.5, 0.5, 0.381], ["C", 0.6667, 0.8333, 0.381], ["C", 0.5, 1.0, 0.381], ["C", 0.6667, 0.3333, 0.381], ["C", 0.8333, 0.6667, 0.381], ["C", 0.8333, 0.1667, 0.381], ["Si", 1.0, 0.5, 0.3434], ["Si", 0.1667, 0.8333, 0.3434], ["Si", 0.0, 0.0, 0.3434], ["Si", 0.1667, 0.3333, 0.3434], ["Si", 0.3333, 0.6667, 0.3434], ["Si", 0.3333, 0.1667, 0.3434], ["Si", 0.5, 0.5, 0.3434], ["Si", 0.6667, 0.8333, 0.3434], ["Si", 0.5, 1.0, 0.3434], ["Si", 0.6667, 0.3333, 0.3434], ["Si", 0.8333, 0.6667, 0.3434], ["Si", 0.8333, 0.1667, 0.3434], ["C", 0.1667, 0.6667, 0.3309], ["C", 0.3333, 0.0, 0.3309], ["C", 0.1667, 0.1667, 0.3309], ["C", 0.3333, 0.5, 0.3309], ["C", 0.5, 0.8333, 0.3309], ["C", 0.5, 0.3333, 0.3309], ["C", 0.6667, 0.6667, 0.3309], ["C", 0.8333, 0.0, 0.3309], ["C", 0.6667, 0.1667, 0.3309], ["C", 0.8333, 0.5, 0.3309], ["C", 0.0, 0.8333, 0.3309], ["C", 0.0, 0.3333, 0.3309], ["H", 0.1667, 0.6667, 0.3097], ["H", 0.3333, 0.0, 0.3097], ["H", 0.1667, 0.1667, 0.3097], ["H", 0.3333, 0.5, 0.3097], ["H", 0.5, 0.8333, 0.3097], ["H", 0.5, 0.3333, 0.3097], ["H", 0.6667, 0.6667, 0.3097], ["H", 0.8333, 0.0, 0.3097], ["H", 0.6667, 0.1667, 0.3097], ["H", 0.8333, 0.5, 0.3097], ["H", 0.0, 0.8333, 0.3097], ["H", 0.0, 0.3333, 0.3097], ["Si", 0.9994, 0.5038, 0.0071], ["Si", 0.1621, 0.8322, 0.9976], ["Si", 0.9999, 0.9996, 0.9969], ["Si", 0.1709, 0.3374, 0.007], ["Si", 0.3315, 0.6644, 0.9982], ["Si", 0.3365, 0.1671, 0.007], ["Si", 0.4874, 0.4862, 0.9986], ["Si", 0.6631, 0.8316, 0.9979], ["Si", 0.5026, 0.0018, 0.9984], ["Si", 0.6658, 0.3337, 0.9994], ["Si", 0.8292, 0.6686, 0.9969], ["Si", 0.8318, 0.1675, 0.9978], ["C", 0.1675, 0.669, 0.0123], ["C", 0.3313, 0.9976, 0.0119], ["C", 0.1665, 0.167, 0.0123], ["C", 0.3338, 0.5026, 0.0137], ["C", 0.4969, 0.8324, 0.0115], ["C", 0.5009, 0.3323, 0.0139], ["C", 0.6593, 0.6604, 0.0107], ["C", 0.8342, 0.0012, 0.0108], ["C", 0.668, 0.1682, 0.0121], ["C", 0.8323, 0.5021, 0.0122], ["C", 0.9979, 0.8339, 0.0112], ["C", 0.0005, 0.334, 0.0124], ["Si", 0.1671, 0.668, 0.0501], ["Si", 0.3332, 0.9992, 0.0499], ["Si", 0.1661, 0.1658, 0.051], ["Si", 0.3347, 0.5019, 0.0507], ["Si", 0.5, 0.8332, 0.0488], ["Si", 0.5011, 0.3335, 0.0508], ["Si", 0.6652, 0.6657, 0.0484], ["Si", 0.8321, 0.9987, 0.0485], ["Si", 0.6666, 0.1657, 0.0491], ["Si", 0.8329, 0.501, 0.05], ["Si", 0.9983, 0.833, 0.0486], ["Si", 0.9995, 0.333, 0.051], ["C", 0.1667, 0.5, 0.0623], ["C", 0.3333, 0.8333, 0.0623], ["C", 0.1667, 1.0, 0.0623], ["C", 0.3333, 0.3333, 0.0623], ["C", 0.5, 0.6667, 0.0623], ["C", 0.5, 0.1667, 0.0623], ["C", 0.6667, 0.5, 0.0623], ["C", 0.8333, 0.8333, 0.0623], ["C", 0.6667, 1.0, 0.0623], ["C", 0.8333, 0.3333, 0.0623], ["C", 0.0, 0.6667, 0.0623], ["C", 0.0, 0.1667, 0.0623], ["Si", 0.1667, 0.5, 0.0998], ["Si", 0.3333, 0.8333, 0.0998], ["Si", 0.1667, 1.0, 0.0998], ["Si", 0.3333, 0.3333, 0.0998], ["Si", 0.5, 0.6667, 0.0998], ["Si", 0.5, 0.1667, 0.0998], ["Si", 0.6667, 0.5, 0.0998], ["Si", 0.8333, 0.8333, 0.0998], ["Si", 0.6667, 1.0, 0.0998], ["Si", 0.8333, 0.3333, 0.0998], ["Si", 0.0, 0.6667, 0.0998], ["Si", 0.0, 0.1667, 0.0998], ["C", 0.1667, 0.6667, 0.1123], ["C", 0.3333, 0.0, 0.1123], ["C", 0.1667, 0.1667, 0.1123], ["C", 0.3333, 0.5, 0.1123], ["C", 0.5, 0.8333, 0.1123], ["C", 0.5, 0.3333, 0.1123], ["C", 0.6667, 0.6667, 0.1123], ["C", 0.8333, 0.0, 0.1123], ["C", 0.6667, 0.1667, 0.1123], ["C", 0.8333, 0.5, 0.1123], ["C", 0.0, 0.8333, 0.1123], ["C", 0.0, 0.3333, 0.1123], ["Si", 0.1667, 0.6667, 0.1497], ["Si", 0.3333, 0.0, 0.1497], ["Si", 0.1667, 0.1667, 0.1497], ["Si", 0.3333, 0.5, 0.1497], ["Si", 0.5, 0.8333, 0.1497], ["Si", 0.5, 0.3333, 0.1497], ["Si", 0.6667, 0.6667, 0.1497], ["Si", 0.8333, 0.0, 0.1497], ["Si", 0.6667, 0.1667, 0.1497], ["Si", 0.8333, 0.5, 0.1497], ["Si", 0.0, 0.8333, 0.1497], ["Si", 0.0, 0.3333, 0.1497], ["C", 1.0, 0.5, 0.162], ["C", 0.1667, 0.8333, 0.162], ["C", 0.0, 0.0, 0.162], ["C", 0.1667, 0.3333, 0.162], ["C", 0.3333, 0.6667, 0.162], ["C", 0.3333, 0.1667, 0.162], ["C", 0.5, 0.5, 0.162], ["C", 0.6667, 0.8333, 0.162], ["C", 0.5, 1.0, 0.162], ["C", 0.6667, 0.3333, 0.162], ["C", 0.8333, 0.6667, 0.162], ["C", 0.8333, 0.1667, 0.162], ["Si", 1.0, 0.5, 0.1996], ["Si", 0.1667, 0.8333, 0.1996], ["Si", 0.0, 0.0, 0.1996], ["Si", 0.1667, 0.3333, 0.1996], ["Si", 0.3333, 0.6667, 0.1996], ["Si", 0.3333, 0.1667, 0.1996], ["Si", 0.5, 0.5, 0.1996], ["Si", 0.6667, 0.8333, 0.1996], ["Si", 0.5, 1.0, 0.1996], ["Si", 0.6667, 0.3333, 0.1996], ["Si", 0.8333, 0.6667, 0.1996], ["Si", 0.8333, 0.1667, 0.1996], ["C", 0.1667, 0.6667, 0.2121], ["C", 0.3333, 0.0, 0.2121], ["C", 0.1667, 0.1667, 0.2121], ["C", 0.3333, 0.5, 0.2121], ["C", 0.5, 0.8333, 0.2121], ["C", 0.5, 0.3333, 0.2121], ["C", 0.6667, 0.6667, 0.2121], ["C", 0.8333, 0.0, 0.2121], ["C", 0.6667, 0.1667, 0.2121], ["C", 0.8333, 0.5, 0.2121], ["C", 0.0, 0.8333, 0.2121], ["C", 0.0, 0.3333, 0.2121], ["H", 0.1667, 0.6667, 0.2333], ["H", 0.3333, 0.0, 0.2333], ["H", 0.1667, 0.1667, 0.2333], ["H", 0.3333, 0.5, 0.2333], ["H", 0.5, 0.8333, 0.2333], ["H", 0.5, 0.3333, 0.2333], ["H", 0.6667, 0.6667, 0.2333], ["H", 0.8333, 0.0, 0.2333], ["H", 0.6667, 0.1667, 0.2333], ["H", 0.8333, 0.5, 0.2333], ["H", 0.0, 0.8333, 0.2333], ["H", 0.0, 0.3333, 0.2333], ["O", 0.7634, 0.5329, 0.7755], ["Ba", 0.0934, 0.0609, 0.7375], ["Ba", 0.5455, 0.0293, 0.8707], ["O", 0.8777, 0.2673, 0.8007], ["Ba", 0.9093, 0.9164, 0.6602], ["Ba", 0.2254, 0.4251, 0.8251], ["O", 0.0327, 0.0268, 0.9658], ["Ba", 0.48, 0.1314, 0.7385], ["O", 0.5033, 0.0126, 0.9671], ["O", 0.2056, 0.4304, 0.8958], ["O", 0.3499, 0.0174, 0.8374], ["Ba", 0.1749, 0.3528, 0.6697], ["O", 0.7343, 0.9392, 0.702], ["O", 0.1017, 0.6508, 0.9037], ["O", 0.1836, 0.0946, 0.786], ["O", 0.8423, 0.1775, 0.5766], ["O", 0.0277, 0.5007, 0.7521], ["O", 0.7993, 0.8822, 0.7552], ["O", 0.6966, 0.1325, 0.7573], ["O", 0.7093, 0.3835, 0.5754], ["Ba", 0.8054, 0.5108, 0.7302], ["Mg", 0.3703, 0.2852, 0.7878], ["O", 0.4854, 0.175, 0.7909], ["Mg", 0.8833, 0.286, 0.8385], ["O", 0.2942, 0.5596, 0.6371], ["O", 0.1493, 0.3243, 0.5764], ["O", 0.3171, 0.6569, 0.576], ["Mg", 0.2905, 0.0021, 0.7995], ["O", 0.6881, 0.2702, 0.8452], ["Ba", 0.6522, 0.2091, 0.9332], ["O", 0.3804, 0.4395, 0.7657], ["Mg", 0.0356, 0.2421, 0.8847], ["Ba", 0.8822, 0.0096, 0.8033], ["O", 0.9208, 0.7748, 0.7046], ["O", 0.8255, 0.668, 0.9655], ["O", 0.1053, 0.7671, 0.5746], ["O", 0.6996, 0.699, 0.6368], ["O", 0.3471, 0.8784, 0.7138], ["Ba", 0.9758, 0.6025, 0.8032], ["Ba", 0.2566, 0.9631, 0.6066], ["Ba", 0.1051, 0.5093, 0.6046], ["O", 0.433, 0.3744, 0.8236], ["O", 0.3064, 0.2525, 0.7063], ["Mg", 0.7555, 0.7829, 0.7204], ["O", 0.0052, 0.1908, 0.847], ["Mg", 0.9847, 0.1443, 0.5949], ["O", 0.1695, 0.8257, 0.9663], ["Mg", 0.3888, 0.8413, 0.8234], ["O", 0.6614, 0.8339, 0.9664], ["O", 0.6015, 0.9545, 0.8173], ["Ba", 0.6509, 0.1905, 0.6106], ["Mg", 0.9021, 0.2958, 0.7636], ["O", 0.2543, 0.8053, 0.7936], ["Ba", 0.0774, 0.449, 0.9348], ["O", 0.0027, 0.9911, 0.5765], ["Mg", 0.7752, 0.0324, 0.7375], ["Ba", 0.6254, 0.6357, 0.787], ["O", 0.8745, 0.2565, 0.9031], ["Ba", 0.3617, 0.8317, 0.9301], ["Ba", 0.3698, 0.3735, 0.6096], ["O", 0.0261, 0.4886, 0.848], ["Ba", 0.3086, 0.6982, 0.7532], ["Ba", 0.7942, 0.6837, 0.5946], ["Ba", 0.8361, 0.4897, 0.8781], ["Ba", 0.6202, 0.4811, 0.672], ["O", 0.4292, 0.4297, 0.969], ["O", 0.5282, 0.5259, 0.575], ["Ba", 0.3754, 0.0866, 0.6734], ["O", 0.6882, 0.8338, 0.5755], ["O", 0.4925, 0.9926, 0.5778], ["Ba", 0.5146, 0.788, 0.6131], ["O", 0.9965, 0.1814, 0.6325], ["O", 0.4049, 0.084, 0.9105], ["Mg", 0.5051, 0.2392, 0.8294], ["O", 0.6599, 0.3559, 0.9687], ["O", 0.5312, 0.9835, 0.6477], ["O", 0.7573, 0.6587, 0.8997], ["O", 0.3112, 0.6346, 0.9671], ["Ba", 0.5769, 0.6267, 0.9344], ["O", 0.9873, 0.4283, 0.6868], ["Ba", 0.1057, 0.7123, 0.6864], ["Ba", 0.2741, 0.1956, 0.9301], ["Mg", 0.0693, 0.4149, 0.7211], ["Ba", 0.4736, 0.7655, 0.6851], ["Ba", 0.6315, 0.7304, 0.8625], ["O", 0.5856, 0.5938, 0.7146], ["Ba", 0.0977, 0.9898, 0.8559], ["O", 0.6311, 0.2775, 0.6997], ["O", 0.3395, 0.178, 0.5763], ["O", 0.5914, 0.8612, 0.9038], ["Mg", 0.188, 0.5863, 0.8744], ["Mg", 0.6536, 0.1345, 0.7962], ["O", 0.3551, 0.6909, 0.8495], ["Ba", 0.9963, 0.7995, 0.9275], ["O", 0.8562, 0.2026, 0.9668], ["O", 0.2737, 0.5298, 0.7122], ["O", 0.4918, 0.2746, 0.638], ["O", 0.12, 0.8793, 0.6492], ["Ba", 0.8276, 0.0128, 0.9295], ["O", 0.8605, 0.7996, 0.8319], ["Ba", 0.7706, 0.1775, 0.6789], ["O", 0.9688, 0.2132, 0.7342], ["O", 0.0577, 0.0783, 0.9012], ["Mg", 0.3887, 0.4431, 0.7264]]}, "definitions": "The barrier for holes is the channel's valence edge less the insulator's, and that for electrons is the insulator's conduction edge less the channel's. By our own rule, the glass's valence edge passes over one filled level for every 20 anions, which in oxides usually puts it 0.2 to 0.7 eV under the highest, and with nitrogen can put it further. Its conduction edge passes over up to as many empty levels that are spread over fewer than ten atoms.", "run_times": ["r²SCAN and HSE06 on the channel's crystal (8 atoms): 8 s on 16 vCPUs (Intel Xeon).", "melt, quench and vibrations of the glass with PET-MAD, 6 runs (100 atoms): 1,374 to 1,744 s each on 4 vCPUs (AMD EPYC).", "r²SCAN relaxation of the glass in the DFT code, 6 runs (100 atoms): 311 to 1,390 s each on 16 vCPUs (AMD EPYC, Intel Xeon).", "levels of the glass in the DFT code, once with HSE06 and twice with dielectric-dependent PBE0, 6 runs (100 atoms): 330 to 751 s each on 16 vCPUs (AMD EPYC, Intel Xeon).", "melt and quench of the insulator on the channel with PET-MAD, 10 runs (272 atoms): 622 to 1,940 s each on 16 vCPUs (AMD EPYC, Intel Xeon).", "r²SCAN relaxation of the stack in the DFT code, 10 runs (368 atoms): 231 to 931 s each on 16 vCPUs (AMD EPYC, Intel Xeon)."]}